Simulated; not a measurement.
{"formula": "HgNp2Br8", "space_group": "C2/m", "property": "relaxed structure and formation energy", "method": {"name": "r²SCAN+rVV10", "program": "dft", "known_error": "On compounds of Pa to Cm in our tests, with or without rVV10, it missed over 50 measured formation enthalpies by 0.07 to 0.08 eV per atom and 147 volumes by 2.2% on average."}, "notes": ["A learned potential took the relaxation's first steps, and DFT finished it. No distortion of lower symmetry was looked for, except any that an order of spins or orbitals brings, so the crystal may be unstable against one.", "The values with spin–orbit coupling rest on a further run, with no atom moved and the spins started along c. All the others leave it out. With Pa to Cm we haven't tested the coupling's effect on the formation energy against measurement, and it can differ much between functionals and between programs.", "The hull is built from a list of measured and predicted phases of these elements, in the same method. Most of those were relaxed by a learned potential and then loosely by DFT, which in a few left the potential's cell as it was.", "In our tests the cohesive energies of Th to Cm missed by up to 1 eV per atom.", "A label such as Br1 counts that element's sites, in the structure's order.", "The formation energy is relative to solid Hg, α-Np and solid Br₂.", "Our list of phases has no other structure of this formula, so none was compared.", "A partly filled 5f shell has several states in r²SCAN, and a calculation can end in one that is up to 0.1 eV per atom above the lowest, with another gap and another ranking of the magnetic orders.", "The moments on neptunium are the spins alone, without the orbital moment, which opposes the spin and is usually as large or larger. The real moments on neptunium, and their order, may be quite different, or they may vanish.", "Neptunium has no stable isotope, so this crystal is radioactive.", "Its gap is called direct or indirect in the zone of the magnetic cell, which is twice as large as the crystal's primitive cell and folds its bands. r²SCAN puts the filled 5f levels of neptunium too high and the empty ones too low, so the real gap may be much wider than r²SCAN's, as it was by 1.5 to 2 eV in our tests of three dioxides.", "r²SCAN+rVV10 can choose the wrong magnetic order, or give one to a crystal that really has none."], "caution": "Some of these results are doubtful; see the notes after them.", "values": {"formation_energy_eV_per_atom": -1.4, "energy_above_hull_meV_per_atom": 168, "cohesive_energy_eV_per_atom": 3.44, "band_gap_eV": 0.39, "gap_is_direct": true, "least_direct_gap_eV": 0.39, "density_g_per_cm3": 5.78, "volume_Å3_per_atom": 34.32, "magnetic_order": "antiferromagnetic", "kind_of_order_is_decided_in_this_method": true, "net_moment_μB_per_formula_unit": 0.0, "formation_energy_with_spin_orbit_eV_per_atom": -1.384, "band_gap_with_spin_orbit_eV": 0.37, "dimensions_of_bonding": 3, "is_polar": false, "nearest_neighbours_Å": {"Np–Br": 2.67, "Hg–Br": 3.28}, "neighbours": {"Hg": "8 Br (2 at 3.28, 2 at 3.29 and 4 at 3.42 Å) and 2 Np at 3.38 Å [HgBr₈ cube]", "Np": "7 Br at 2.67 to 3.10 Å and 1 Hg at 3.38 Å", "Br1": "2 Np at 2.83 and 3.10 Å and 1 Hg at 3.28 Å", "Br2": "1 Np at 2.67 Å and 1 Hg at 3.29 Å", "Br3": "2 Np at 2.88 and 2.89 Å (104° apart) and 1 Hg at 3.42 Å"}, "lowest_mixture_of_other_formulas": [{"formula": "NpBr3", "space_group": "P6_3/m", "share_of_atoms": 0.727, "formation_energy_eV_per_atom": -1.952, "structure_is_from": "the Materials Project"}, {"formula": "HgBr2", "space_group": "Cmc2_1", "share_of_atoms": 0.273, "formation_energy_eV_per_atom": -0.542, "structure_is_from": "the Materials Project"}], "energy_above_that_mixture_meV_per_atom": 168}, "structure": {"cell": {"a": 11.599, "b": 8.763, "c": 8.597, "beta": 120.23}, "sites": [["Hg", "2a", 0, 0, 0], ["Np", "4i", 0.189, 0, 0.4543], ["Br", "4i", 0.1191, 0, 0.7255], ["Br", "4i", 0.3244, 0, 0.2786], ["Br", "8j", 0.1034, 0.2994, 0.2956]], "relaxed_in": "r²SCAN+rVV10", "before_relaxation": {"source": "a calculated one from the Alexandria database", "space_group": "C2/m", "cell": {"a": 13.676, "b": 8.506, "c": 9.014, "beta": 105.14}, "sites": [["Hg", "2a", 0, 0, 0], ["Np", "4i", 0.2489, 0, 0.4978], ["Br", "4i", 0.1829, 0, 0.7505], ["Br", "4i", 0.3157, 0, 0.246], ["Br", "8j", 0.1127, 0.2526, 0.3771]]}}, "notes_on_the_results": {"notes": ["The crystal's relaxation moved far from the starting structure.", "Through its 8 Br, Hg shares faces with 2 Np, and corners with 6 Np. Through its 7 Br, Np shares a face with 1 Hg, edges with 3 Np, and corners with 3 Hg.", "The crystal's strongest bonds, judged by their lengths, formed layers before its relaxation, and now form a three-dimensional network. A bond that joins them, Np–Br, has shortened from 5.74 to 3.10 Å.", "Spin–orbit coupling changes the gap by at most a third, and on average narrows the direct gaps by under a third of the least one, so the bands are taken not to be inverted by it."]}, "run_times": {"relaxation_and_ground_state": ["The learned potential PET-OMat, first guess at the structure, which DFT may not use (11 atoms): 7 s on 4 vCPUs (AMD EPYC).", "r²SCAN+rVV10 single point, 5 runs (11 atoms): from 2.1 min (36 k-points, light settings) to 5.8 min (18 k-points, spin-polarised) on 4 vCPUs (Intel Xeon), summing to 17 min.", "r²SCAN+rVV10 single point, 21 runs (spin-polarised): from 29 s (11 atoms, 48 k-points, light settings) to 8.3 min (22 atoms, 60 k-points) on 16 vCPUs, summing to 58 min.", "r²SCAN+rVV10 relaxation, unconverged (11 atoms, 18 k-points, spin-polarised, 30 steps): 17 min on 16 vCPUs (Intel Xeon).", "r²SCAN+rVV10 relaxation, 3 runs (spin-polarised): from 2.0 min (11 atoms, 48 k-points, 2 steps) to 9.5 min (22 atoms, 30 k-points, 6 steps) on 16 vCPUs (Intel Xeon), summing to 15 min.", "r²SCAN+rVV10 single point with band energies, 3 runs (22 atoms, spin-polarised): from 96 s (18 k-points, bands at 12 k-points) to 3.3 min (60 k-points, bands at 61 k-points) on 16 vCPUs (AMD EPYC), summing to 7.8 min.", "r²SCAN+rVV10+SOC single point with band energies, 2 runs (22 atoms, 18 k-points): 17 min (bands at 12 k-points) and 56 min (with a search for the band edges over many further k-points) on 16 vCPUs (Intel Xeon).", "Together these used 47 vCPU-hours."]}}